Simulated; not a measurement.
{"subject": "Segregation of C in place of Si to the coincidence interface of Si-terminated NiSi2(111) with Ta-terminated WC-type TaN(0001)", "series": ["Guests in place of Si at the coincidence interface of Si-terminated NiSi2(111) with Ta-terminated WC-type TaN(0001), in which the guest changes", "C in place of Si at the interfaces of NiSi2 (fluorite), in which the other material or the faces that meet changes"], "method": "Plane-wave PAW r²SCAN, at a cutoff of 510 eV, with no spin–orbit coupling, zero-point energy or entropy. The periodic cell has 189 sites and one guest for every 0.88 nm² of the interface, 10.1 Å from its images. Its size is fixed, and its second interface, whose atoms are held, is 16.1 Å away across the NiSi2. The learned potential PET-MAD proposed forms at the interface from 48 starts. r²SCAN relaxed 6 of those forms, mostly the likeliest to be lowest. The perfect crystal, in a cell of 96 sites, was searched likewise. Throughout, the perfect crystal included, the guest replaces one Si atom. It may prefer another sort of site, which isn't compared here. A guest beside a vacancy wasn't tried, and a large one may lie lower there. Nor was it tried on the sites of the TaN or inside that, where it may lie lower. Relaxations ran to 0.015 eV/Å, looser than the program's default, on 4 k-points with a Gaussian smearing of 0.25 eV. Each energy is a single point on 24 k-points, at a smearing of 0.15 eV, with a search for lower electronic states, extrapolated to no smearing. In those the program solves a few k-points and interpolates to the rest, which isn't its default, and the search's trials take a coarser mesh. The other cells' meshes are about as dense. The other methods are such single points on r²SCAN's lowest structures, scaled to their own volume of NiSi2: PBEsol (480 eV, lengths × 1.0007) and RPBE (480 eV, lengths × 1.0174). Neighbours are an element's atoms up to 1.25 times as far as its nearest. A segregation energy is a form's energy less that of the guest's lowest form in the perfect crystal, so a negative one means that the interface binds it. Whether the guest would dissolve or precipitate isn't tested.", "known_errors": "In our tests on 6 cases at interfaces, twice the area moved the lowest segregation energy by 0.04 eV on average (8% of the mean size, and at most 0.11 eV), and the change in the work of separation by 0.07 eV on average (8% of the mean size, and at most 0.18 eV). Harder searches on other potentials found a form over 0.05 eV lower, in the bulk or at the interface, in none of 20 random cases, and on the faces in 4 of 20. None of those tests had a compound wire or SiO2. ", "lab_check": "Too few measurements could be compared to pass or fail our segregation energies at interfaces. Against the only one, a loosely measured enthalpy at Al's interface with Al₂O₃, r²SCAN bound the guest too weakly, by 57% of the measured size.", "clean_interface": {"method": "r²SCAN", "surface_cells_of_wire_and_partner": [7, 12], "angle_between_their_shortest_lattice_vectors_deg": 10.9, "wire_strain_percent": 0, "partner_principal_strains_percent": [-1.0, -1.0], "wire_thickness_A": 16.1, "partner_thickness_A": 10.9, "wire_atoms_in_a_full_layer": 21, "wire_atoms_added_at_the_interface": 0, "wires_outer_layers": [{"atoms": 21, "spacing_from_the_partners_first_layer_A": 2.84}], "pairs_across_the_interface": {"Ni-N": {"shortest_A": 4.12}, "Ni-Ta": {"shortest_A": 3.01, "within_3.53_A": {"pairs_per_nm2": 13.7, "mean_A": 3.1}}, "Si-N": {"shortest_A": 3.57}, "Si-Ta": {"shortest_A": 2.47, "within_3.37_A": {"pairs_per_nm2": 30.7, "mean_A": 2.84}}}, "a_layer_of_the_wire": "It has 3 planes, over which its values are means. The outermost plane is 2.12 Å from the partner's first layer.", "work_of_separation_J_m2": 3.55, "work_of_adhesion_against_a_perfect_face_J_m2": 3.55, "work_of_parting_one_layer_within_the_wire_J_m2": 2.13, "found_by": "learned potentials' searches over translations and the number of the wire's formula units, with the lowest forms relaxed in r²SCAN. The orientation and termination were chosen, and the interface was kept sharp."}, "in_the_perfect_crystal": [{"form": "off its site, with one Si site left empty 2.1 Å away", "r²SCAN": {"site_without_the_guest": {"neighbours": "4 Ni at a mean 2.33 Å and 6 Si at a mean 2.69 Å", "Voronoi_volume_A3": 14.0}, "guest_off_that_site_A": 2.12, "guest_to_neighbours_A": {"Si": [1.85, 1.86, 1.94, 2.09], "Ni": [1.93]}, "guest_Voronoi_volume_A3": 9.2, "largest_move_of_the_host_A": 1.33, "guest_Bader_charge_e": -2.56}}], "at_the_interface": [{"form": "in place of Si, 0.5 Å from the plane", "such_places_per_nm2": 3.41, "r²SCAN": {"site_without_the_guest": {"neighbours": "3 Ni at a mean 2.37 Å, 2 Ta at a mean 2.65 Å and 3 Si at a mean 2.56 Å", "Voronoi_volume_A3": 14.6}, "guest_off_that_site_A": 0.95, "guest_to_neighbours_A": {"Ni": [2.13, 2.16], "Ta": [2.15, 2.22, 2.31], "Si": [2.19]}, "guest_Voronoi_volume_A3": 11.6, "largest_move_of_the_host_A": 0.5, "guest_Bader_charge_e": -1.49, "segregation_energy_eV": -2.16}}, {"form": "in place of Si, 0.5 Å from the plane", "such_places_per_nm2": 3.41, "r²SCAN": {"site_without_the_guest": {"neighbours": "3 Ni at a mean 2.32 Å, 2 Ta at a mean 2.60 Å and 3 Si at a mean 2.69 Å", "Voronoi_volume_A3": 14.4}, "guest_off_that_site_A": 1.07, "guest_to_neighbours_A": {"Ni": [1.9, 2.02, 2.14], "Ta": [2.16, 2.18, 2.44]}, "guest_Voronoi_volume_A3": 9.9, "largest_move_of_the_host_A": 1.52, "guest_Bader_charge_e": -1.44, "segregation_energy_eV": -1.53}}, {"form": "in place of Si, 0.3 Å from the plane", "such_places_per_nm2": 1.14, "r²SCAN": {"site_without_the_guest": {"neighbours": "3 Ni at a mean 2.36 Å, 3 Si at a mean 2.50 Å and 3 Ta at a mean 2.73 Å", "Voronoi_volume_A3": 14.2}, "guest_off_that_site_A": 1.49, "guest_to_neighbours_A": {"Ni": [1.84], "Si": [1.86], "Ta": [2.04, 2.15, 2.47]}, "guest_Voronoi_volume_A3": 11.6, "largest_move_of_the_host_A": 0.38, "guest_Bader_charge_e": -1.95, "segregation_energy_eV": -1.3}}, {"form": "in place of Si, 3.0 Å from the plane (the tightest site)", "such_places_per_nm2": 3.41, "r²SCAN": {"site_without_the_guest": {"neighbours": "4 Ni at a mean 2.32 Å and 6 Si at a mean 2.66 Å", "Voronoi_volume_A3": 13.6}, "guest_off_that_site_A": 0.63, "guest_to_neighbours_A": {"Si": [1.88, 1.89], "Ni": [2.01, 2.12]}, "guest_Voronoi_volume_A3": 11.5, "largest_move_of_the_host_A": 1.27, "guest_Bader_charge_e": -1.83, "segregation_energy_eV": -0.97}}, {"form": "in place of Si, 1.1 Å from the plane (the roomiest site)", "such_places_per_nm2": 1.14, "r²SCAN": {"site_without_the_guest": {"neighbours": "3 Ni at a mean 2.32 Å, 3 Ta at a mean 2.70 Å and 3 Si at a mean 2.75 Å", "Voronoi_volume_A3": 15.0}, "guest_off_that_site_A": 0.58, "guest_to_neighbours_A": {"Ni": [2.13, 2.14, 2.14], "Ta": [2.24, 2.24, 2.24]}, "guest_Voronoi_volume_A3": 11.4, "largest_move_of_the_host_A": 0.5, "guest_Bader_charge_e": -1.36, "segregation_energy_eV": -0.91}}], "lowest_form": {"segregation_energy_eV": {"r²SCAN": -2.16, "PBEsol": -2.35, "RPBE": -2.08}, "agreement": "The methods agree on the sign. In r²SCAN, PBEsol and RPBE the interface binds the guest. They span 0.27 eV, or 11% of the largest."}, "cohesion": {"method": "The cell is parted between its two materials by 13 Å of vacuum, with a dipole correction, and relaxed. The change in the work of separation is the guest's energy on the faces less that in its lowest form at the interface (Rice and Wang's measure), so a positive one strengthens it and a negative one embrittles it. This is ideal brittle parting, with no plasticity, and it matters only as far as the guest gathers there. r²SCAN relaxed 6 of the potential's forms on the faces. The two materials stay joined at the cell's second interface.", "lab_check": "This sort missed its lab check, of the sign of a guest's effect on adhesion. With the guest in the lowest form that counted on either face, r²SCAN (in some cases r²SCAN+rVV10) had the right sign in 12 of 13 cases where it lowers a measured adhesion, and in 6 of 11 where it raises one (3 of 11 before we found values on oxides' faces unsound, and stopped counting them). With the guest kept on the wire's face those were 9 of 13 and 9 of 11. Most of the measurements are loose, and a bare face can be far more reactive than a real one.", "doubts": ["Some of these results are doubtful; see the notes after them."], "with_the_guest_on_the_face_of_the_wire": {"form": "in place of Si, 0.5 Å beneath the outermost plane of the face of NiSi2, though open to the vacuum", "r²SCAN": {"site_without_the_guest": {"neighbours": "3 Ni at a mean 2.31 Å and 3 Si at a mean 2.62 Å"}, "guest_off_that_site_A": 0.48, "guest_to_neighbours_A": {"Ni": [2.03, 2.03, 2.03], "Si": [2.39, 2.45, 2.45]}, "largest_move_of_the_host_A": 0.2, "guest_Bader_charge_e": -0.82, "change_in_work_function_eV": 0.13, "segregation_energy_eV": -0.24}, "change_in_work_of_separation_eV_per_guest": {"r²SCAN": 1.92, "PBEsol": 1.83, "RPBE": 1.72}}, "with_the_guest_on_the_face_of_the_other_material": {"form": "1.2 Å beyond the outermost plane of the face of TaN, with one Si site left empty on the other face", "r²SCAN": {"site_without_the_guest": {"neighbours": "3 Ni at a mean 2.31 Å and 3 Si at a mean 2.62 Å"}, "guest_to_neighbours_A": {"Ta": [2.06, 2.06, 2.06], "N": [2.73]}, "largest_move_of_the_host_A": 0.1, "guest_Bader_charge_e": -1.45, "change_in_work_function_eV": 0.09, "segregation_energy_eV": -3.2}}, "notes_on_the_results": {"doubts": ["In r²SCAN, on the faces, the cell without the guest is magnetic, which may be an artefact.", "The clean NiSi2 parts more easily within itself, so this isn't where the joint would break, and its own atoms may also gain by staying on the other face."]}}, "structure": {"about": "The lowest form at the interface, relaxed in r²SCAN, in Å, from the guest outwards. The interface is normal to z.", "cell": [[9.52, 3.298, 0.0], [-7.616, 6.596, 0.0], [0.0, 0.0, 26.968]], "atoms": "C 0.00 0.00 0.00; Ni -0.95 -1.45 -1.23; Ta -1.20 1.08 1.41; Ni 0.99 1.70 -0.89; Si 0.86 -0.35 -1.99; Ta -0.22 -1.66 1.46; Ta 1.63 0.51 1.55; N 0.07 -0.03 2.96; Si 0.98 -2.75 -0.66; Si 2.94 0.45 -0.60; Si -1.07 2.78 -0.67; Ni 2.72 -1.60 -1.61; Si -2.90 -0.44 -2.07; Ta -3.09 -1.10 1.49; Ta 0.73 3.21 1.60; Ni -3.04 1.69 -1.31; Ta 2.66 -2.18 1.44; Si -2.85 -2.64 -0.60; Si 0.85 1.76 -3.44; Si -0.98 -1.50 -3.58; N -2.76 0.54 2.97; N -1.82 -2.22 2.96; N -0.86 2.73 3.00; N 1.06 -2.77 2.91; N 2.01 2.17 3.02; N 2.97 -0.55 2.96; Si -1.06 -3.66 -2.12; Si 1.02 4.23 -0.62; Si 2.77 2.80 -2.04; Ni 0.91 -0.43 -4.43; Ta -3.98 1.67 1.52; Ta -1.18 1.08 4.39; Ta -2.12 -3.90 1.54; Ta -0.22 -1.67 4.39; Ta 1.68 0.53 4.42; Ta 4.59 0.02 1.49; Si -2.80 1.73 -3.60; Si 2.83 -1.61 -3.83; Si -4.98 0.70 -0.61; Si 4.35 -2.71 -0.63; Si 4.71 -0.49 -2.13; Ni -4.81 -1.58 -1.17; Ni -2.89 -0.51 -4.45; Si -0.99 0.63 -5.23; Ni -0.94 2.82 -4.50; Ta -3.08 -1.11 4.41; Ta 0.74 3.28 4.42; Ta 2.63 -2.21 4.39; N -4.66 -1.66 2.97; N -3.71 3.32 2.97; N 0.09 -0.02 5.85; Ni -1.02 -3.73 -4.43; Si 0.92 -2.66 -5.20; Ni 2.85 2.77 -4.41; Si 2.81 0.62 -5.22; Si -4.81 2.80 -2.30; Ta -5.93 -0.62 1.50; Si -4.76 -1.58 -3.56; Ta -4.03 1.64 4.40; Ta -2.13 3.84 4.42; Ta -2.12 -3.86 4.42; Ta 4.54 -0.01 4.42; Ta 5.53 -2.70 1.58; N -5.60 1.07 2.93; N -2.77 0.54 5.85; N -0.86 2.73 5.84; N -1.81 -2.20 5.87; Ni 4.75 -0.45 -4.46; N 1.05 -2.76 5.86; N 2.01 2.18 5.87; Si -2.88 -2.69 -5.26; Si 0.94 3.92 -5.21; N 2.95 -0.56 5.87; N 5.83 -1.08 3.01; Ni 6.54 -1.52 -1.16; Si 0.92 -0.48 -6.76; Si -4.76 0.59 -5.24; Ni -4.72 2.79 -4.59; Ni -6.74 1.78 -1.62; Ta -6.86 2.12 1.40; Si -2.85 -0.53 -6.78; Si -0.93 2.80 -6.80; Ta -5.93 -0.56 4.42; Ta -1.19 1.08 7.27; Ta -0.23 -1.66 7.33; Ta 1.68 0.53 7.31; Si 4.80 -2.68 -5.25; N -3.73 3.29 5.86; N -4.67 -1.66 5.88; Ni -0.97 0.59 -7.61; Si 6.62 -1.66 -3.54; Si -0.96 -3.81 -6.76; Si 2.88 2.77 -6.76; Si -6.68 1.74 -3.84; Ta 0.74 3.29 7.28; Ni 0.95 -2.69 -7.52; Ta -3.09 -1.10 7.34; Ta 2.63 -2.20 7.33; Ni 2.83 0.58 -7.58; N -5.62 1.09 5.86; Si 4.78 -0.48 -6.79; N 5.81 -1.09 5.86; Ta -6.88 2.19 4.39; Ta -2.14 3.85 7.28; Ta -4.05 1.64 7.31; Ta -2.12 -3.84 7.31; Ni -2.82 -2.73 -7.62; Ni 1.01 3.89 -7.58; Si -0.92 -1.61 -8.38; Si 0.94 1.68 -8.40; Ta 4.54 0.00 7.35; N 0.07 -0.02 8.73; Si -4.72 2.80 -6.86; Ni -4.74 0.59 -7.59; Si 2.86 -1.62 -8.36; Si -2.83 1.72 -8.41; N -8.44 1.62 2.97; N -0.87 2.74 8.63; N -2.80 0.56 8.74; N 1.99 2.16 8.74; N -1.82 -2.18 8.78; N 2.96 -0.56 8.78; N 1.04 -2.75 8.81; Ni 4.81 -2.67 -7.62; Ta -5.94 -0.56 7.35; Si -4.75 -1.62 -8.29; Si -0.92 0.57 -9.95; N -3.73 3.31 8.73; N -4.67 -1.65 8.84; Ta -1.21 1.16 10.10; Ta -6.89 2.19 7.33; Si 0.99 -2.72 -9.88; Si 2.87 0.56 -9.92; Ta 1.68 0.48 10.20; Ta -0.22 -1.60 10.28; N -8.46 1.65 5.86; N -5.64 1.08 8.78; N 5.83 -1.09 8.74; Ta 0.68 3.24 10.10; Si -2.78 -2.75 -9.94; Si 1.01 3.86 -9.94; Si -6.64 1.71 -8.36; Ta -3.09 -1.02 10.32; Ta 2.67 -2.24 10.28; Ni -0.86 -1.65 -10.72; Si 6.73 -1.63 -8.42; Ni 0.96 1.66 -10.76; Ta -2.07 3.83 10.10; Si -4.71 0.59 -9.93; Ta -2.08 -3.82 10.20; Ta -4.10 1.67 10.20; Ni 2.87 -1.65 -10.71; Ta 3.50 2.69 10.32; Ni -2.80 1.71 -10.77; Ta 4.61 -0.04 10.32; Si 4.83 -2.71 -9.96; Si 1.01 -0.53 -11.58; Ni -4.71 -1.64 -10.56; Si -2.82 -0.55 -11.39; Si -0.89 2.76 -11.72; Si 2.93 2.76 -11.39; Si -0.89 -3.84 -11.58; N -8.46 1.64 8.73; Si 4.81 -0.52 -11.39; Si -0.92 0.35 12.39; Ta -6.95 2.17 10.28; Si 1.04 -2.75 12.35; Ni -6.61 1.71 -10.71; Si 3.06 0.68 12.36; Si -4.70 2.77 -11.58; Ni 6.76 -1.66 -10.78; Si -2.95 -2.71 12.36; Si 1.24 3.90 12.39; Ni -0.87 2.74 12.74; Ni 1.07 -0.57 13.02; Si -0.85 -1.68 -13.06; Si -4.62 0.37 12.36; Si 1.02 1.64 -13.19; Si 2.91 -1.65 -13.06; Si 4.70 -2.61 12.39; Si -2.76 1.66 -13.19; Ni -0.87 -3.81 13.02; Ni -2.78 -0.62 13.34; Si -4.67 -1.65 -12.89; Ni 3.01 2.77 13.34; Ni -4.71 2.72 13.02; Ni 4.79 -0.51 13.34; Si -6.56 1.67 -13.06; Si 6.76 -1.67 -13.19"}, "run_times": ["relaxations with the learned potential PET-MAD, which propose the guest's sites, 3 runs (96 to 189 atoms): 131 to 476 s each on 16 vCPUs (AMD EPYC, Intel Xeon).", "r²SCAN relaxation, 19 runs (96 to 189 atoms): 61 to 3,005 s each on 8 vCPUs (AMD EPYC, AMD EPYC 9755, Intel Xeon).", "r²SCAN single point, with a search for lower electronic states, in the DFT code, 2 runs (96 atoms): 442 to 1,455 s each on 8 vCPUs (AMD EPYC, Intel Xeon).", "PBEsol stresses of the perfect crystal, for its lattice, in the DFT code (3 atoms): 6 s on 16 vCPUs (AMD EPYC).", "PBEsol single point, with a search for lower electronic states, in the DFT code, 2 runs (96 atoms): 231 to 355 s each on 8 vCPUs (AMD EPYC).", "RPBE stresses of the perfect crystal, for its lattice, in the DFT code (3 atoms): 6 s on 16 vCPUs (AMD EPYC).", "RPBE single point, with a search for lower electronic states, in the DFT code, 2 runs (96 atoms): 277 to 378 s each on 8 vCPUs (AMD EPYC).", "r²SCAN single point, with a search for lower electronic states, in the DFT code, 6 runs (189 atoms): 1,098 to 1,653 s each on 16 vCPUs (AMD EPYC, Intel Xeon).", "PBEsol single point, with a search for lower electronic states, in the DFT code, 3 runs (189 atoms): 31 to 55 s each on one H100.", "PBEsol single point, with a search for lower electronic states, in the DFT code (189 atoms): 946 s on 16 vCPUs (AMD EPYC).", "RPBE single point, with a search for lower electronic states, in the DFT code, 3 runs (189 atoms): 38 to 66 s each on one H100.", "RPBE single point, with a search for lower electronic states, in the DFT code (189 atoms): 901 s on 16 vCPUs (AMD EPYC).", "r²SCAN relaxation (189 atoms): 541 s on 16 vCPUs (AMD EPYC).", "r²SCAN relaxation, 10 runs (189 atoms): 17 to 31 s each on one H100.", "r²SCAN single point, with a search for lower electronic states, in the DFT code (189 atoms): 302 s on one H200.", "r²SCAN single point, with a search for lower electronic states, in the DFT code, 3 runs (189 atoms): 120 to 427 s each on one H100.", "PBEsol single point, with a search for lower electronic states, in the DFT code (189 atoms): 49 s on one H200.", "RPBE single point, with a search for lower electronic states, in the DFT code (189 atoms): 52 s on one H200."]}